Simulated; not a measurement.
{"formula": "YVO4", "space_group": "I4_1/amd", "property": "band gap", "method": {"name": "HSE06, without phonons or spin–orbit coupling, but for the values that name the coupling", "program": "dft", "known_error": "In our tests on 35 oxides of early transition metals to which it gave over 4 eV, HSE06's gap was always wider than the measured one, mostly an edge of absorption, by 1.0 eV on average."}, "caution": "The crystal's structure or ground state is in some doubt; see the notes after the results.", "structure": {"origin_choice": 2, "cell": {"a": 7.129, "c": 6.284}, "sites": [["Y", "4a", 0, 0.75, 0.125], ["V", "4b", 0, 0.25, 0.375], ["O", "16h", 0, 0.066, 0.2014]], "relaxed_in": "r²SCAN", "starting_structure": "a measured one from the Crystallography Open Database"}, "values": {"band_gap_eV": 4.49, "gap_type": "direct", "valence_top_at": "Γ", "conduction_bottom_at": "Γ", "least_direct_gap_eV": 4.49, "band_gap_with_spin_orbit_eV": 4.49}, "measured": ["The measured optical gap is 3.78 eV, at an unstated temperature, by optical absorption, on a single crystal, taken here to be of the form with space group I4_1/amd (Panchal et al., arXiv:1201.5248, 2012).", "A measured optical gap includes the effect of vibrations, which usually narrow it, by as much as 1 eV in the widest gaps. The exciton's binding lowers it too, and only some calculations include that. It can lie above a calculated one where the gap is indirect or forbidden, or where it is read from a Tauc plot, which depends on the kind of transition that is assumed.", "Measured: band gap 3.8 eV (zircon, single crystal, optical absorption and reflectance).", "Measured: band gap 3.8 eV.", "Measured: band gap 3.78 eV (optical absorption).", "Measured: optical gap 4.0 eV (approximate absorption edge)."], "ground_state": {"method": "r²SCAN", "program": "dft", "energy_above_hull_meV_per_atom": 0, "band_gap_eV": 3.34, "magnetic_order": "none"}, "notes_on_the_results": {"notes": ["Spin–orbit coupling doesn't change the gap in r²SCAN on this structure, and so is taken not to change HSE06's.", "The remaining notes are on the crystal's structure and ground state.", "Only estimates put some other structures of this formula higher, so one may still be lower. They rest on stored DFT results in the DFT code's r²SCAN and the DFT code's r²SCAN+rVV10, shifted by a fit to the scale of the DFT code's r²SCAN. Only the shift depends on structures that a learned potential relaxed."]}, "run_times": {"this_property": ["HSE06 single point with band energies (12 atoms, 32 k-points, bands at 1 k-point): 14 s on 16 vCPUs (AMD EPYC).", "r²SCAN+SOC single point with band energies (12 atoms, 4×4×4 k-mesh, with a search for the band edges): 25 s on 16 vCPUs (AMD EPYC).", "Together these used 10 vCPU-minutes.", "Of these, the runs added for a study of the band edges with spin–orbit coupling used 6.7 vCPU-minutes."]}}